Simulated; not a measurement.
{"material": "Mo(110) on Ta-ended TaN(0001) (tungsten carbide structure)", "family": "metal films on conducting carbides and nitrides", "design": {"metal": "Mo(110)", "substrate": "theta-TaN(0001):Ta"}, "interface": "Mo(110) on Ta-ended TaN(0001) (tungsten carbide structure)", "metal_structure": "bcc", "model": "A clean film on a clean face, at 0 K. It is strained to a common cell with at least six of its atoms to a layer, and never to a smaller one or a multiple of that, even where the two lattices match, so it usually meets the face at many different sites. The work of adhesion is the work to part them, or twice the metal's surface energy if that is less. The contact angle follows from it by the Young–Dupré equation.", "method": "r²SCAN+rVV10 with PAW at 450 eV, in the DFT code. The learned potential PET-MAD searched for the face's reconstruction and the film's placing, and DFT relaxed the lowest that it found, with the ceramic's lower half held and the film's outer layers rigid. There is no dipole correction. Each material's crystal and surface energy, and an insulator's band edges, were calculated once beforehand, and aren't among this design's timed runs.", "check_against_measurements": {"summary": "The work of adhesion was compared with published wetting, mostly read at second hand (Samsonov 1980, Xiao 1996, Nicholas 1998, Frage 2002, and others). Nearly all is of liquid drops, whose works were divided by 0.78, the median ratio of the liquids' measured tensions to the calculated surface energies. Only six pairs on these crystals were scored, too few for a verdict. Changes between Ag, Cu, Co and Ni on TiN were 0.89 J/m² off, against 1.68 for predicting none. The one change of substrate was 2.7 J/m² off, against a single doubtful angle for Co on ZrN, so the least change is supported only for a change of metal. On TiN and TiC, Ag, Cu, Co and Sn came out 0.5 to 1.2 J/m² too high. Pairs that reacted in the laboratory or were disputed were left out, though some are allowed here, such as Co on TiC. The angle was not scored, and the height is unchecked. Those six are all on the rock salt structure. Two that were found later, Cu on Mo₂C and Ag on Ti₂SnC, were missed by 0.1 and 0.2 J/m². The second was calculated to wet fully, so its value is just twice silver's surface energy. The other structures are unchecked, as are films of Sb, Bi and compounds.", "properties": {"work of adhesion": {"bar": "missed, with an error in a change of 1.30 J/m² where at most 0.45 was allowed, on 4 independent changes where 8 were needed", "least_change_taken_as_resolved": "1.5 J/m²"}}}, "warnings": ["This face's ending names its highest atoms, or an ionic crystal's highest cation, which needn't make up its whole outer plane."], "work_of_adhesion_J_per_m2": 6.42, "work_to_part_J_per_m2": 6.42, "work_to_part_before_sides_relax_J_per_m2": 6.56, "work_to_part_by_PET_MAD_J_per_m2": 6.7, "given_back_as_sides_relax_J_per_m2": {"film": 0.08, "ceramic": 0.05}, "contact_angle_degrees": 25, "metal_surface_energy_J_per_m2": 3.37, "ceramic_surface_energy_mean_of_both_faces_J_per_m2": 4.51, "first_layer_above_highest_ceramic_atom_angstrom": 2.38, "first_layer_to_nearest_ceramic_atom": {"Mo–Ta": {"least_angstrom": 2.74, "mean_angstrom": 2.78, "film_atoms": 11, "film_atoms_near_the_least": 11, "near_means_within_angstrom": 0.35}, "Mo–N": {"least_angstrom": 3.88, "mean_angstrom": 3.96, "film_atoms": 11, "film_atoms_near_the_least": 11, "near_means_within_angstrom": 0.35}}, "in_the_top_angstrom_of_a_cell_of_the_bare_face": "1 Ta", "area_angstrom2": 74.3, "film_principal_strains": [-0.0065, -0.0265], "angle_as_laid_between_film_shortest_in_plane_bond_and_face_shortest_repeat_degrees": 0.0, "k_mesh": [5, 2, 1], "crystals": ["TaN is indexed in P-6m2, with a = 2.930 Å, c = 2.880 Å, as DFT relaxed it. It started from the Crystallography Open Database's entry 1538016, which PET-MAD relaxed first."], "structure_relaxed_by_PET_MAD": {"cell_angstrom": [[4.395, -2.537, 0.0], [7.325, 12.686, 0.0], [0.0, 0.0, 27.03]], "elements": ["Ta", "Ta", "Ta", "Ta", "Ta", "Ta", "Ta", "Ta", "Ta", "Ta", "N", "N", "N", "N", "N", "N", "N", "N", "N", "N", "Ta", "Ta", "Ta", "Ta", "Ta", "Ta", "Ta", "Ta", "Ta", "Ta", "N", "N", "N", "N", "N", "N", "N", "N", "N", "N", "Ta", "Ta", "Ta", "Ta", "Ta", "Ta", "Ta", "Ta", "Ta", "Ta", "N", "N", "N", "N", "N", "N", "N", "N", "N", "N", "Mo", "Mo", "Mo", "Mo", "Mo", "Mo", "Mo", "Mo", "Mo", "Mo", "Mo", "Mo", "Mo", "Mo", "Mo", "Mo", "Mo", "Mo", "Mo", "Mo", "Mo", "Mo", "Mo", "Mo", "Mo", "Mo", "Mo", "Mo", "Mo", "Mo", "Mo", "Mo", "Mo", "Mo", "Mo", "Mo", "Mo", "Mo", "Mo", "Mo", "Mo", "Mo", "Mo", "Mo"], "positions_angstrom": [[5.807, 10.158, 12.387], [8.684, 10.162, 12.393], [4.468, 7.609, 12.39], [7.335, 7.616, 12.386], [3.059, 5.057, 12.403], [5.981, 5.06, 12.398], [1.441, 2.54, 12.4], [4.46, 2.532, 12.412], [-0.126, 0.016, 12.4], [2.837, 0.011, 12.404], [7.362, 5.915, 10.922], [5.871, 8.463, 10.913], [5.911, 3.362, 10.957], [4.45, 5.906, 10.938], [4.373, 0.842, 10.949], [2.948, 3.368, 10.958], [10.204, 11.01, 10.927], [1.422, 0.852, 10.936], [8.772, 8.472, 10.914], [7.284, 11.014, 10.92], [5.853, 10.155, 9.488], [8.775, 10.157, 9.491], [4.408, 7.608, 9.49], [7.328, 7.613, 9.487], [2.946, 5.067, 9.501], [5.878, 5.068, 9.496], [1.461, 2.538, 9.501], [4.402, 2.533, 9.504], [-0.016, 0.008, 9.495], [2.917, 0.006, 9.499], [7.325, 5.92, 8.089], [5.86, 8.458, 8.089], [5.86, 3.383, 8.089], [4.395, 5.92, 8.089], [4.395, 0.846, 8.089], [2.93, 3.383, 8.089], [2.93, -1.692, 8.089], [1.465, 0.846, 8.089], [8.79, 8.458, 8.089], [7.325, 10.995, 8.089], [5.86, 10.149, 6.539], [8.79, 10.149, 6.539], [4.395, 7.612, 6.539], [7.325, 7.612, 6.539], [2.93, 5.074, 6.539], [5.86, 5.074, 6.539], [1.465, 2.537, 6.539], [4.395, 2.537, 6.539], [0.0, -0.0, 6.539], [2.93, -0.0, 6.539], [7.326, 5.921, 5.5], [5.861, 8.458, 5.5], [5.861, 3.384, 5.5], [4.396, 5.921, 5.5], [4.396, 0.846, 5.5], [2.931, 3.384, 5.5], [2.931, -1.691, 5.5], [1.466, 0.846, 5.5], [8.79, 8.458, 5.5], [7.326, 10.995, 5.5], [8.886, 1.306, 14.862], [6.279, 1.267, 14.828], [8.074, -1.306, 14.799], [9.803, 3.809, 14.742], [7.118, 3.829, 14.792], [10.872, 6.308, 14.725], [8.134, 6.326, 14.726], [11.899, 8.803, 14.781], [13.599, 6.286, 14.741], [12.783, 11.352, 14.818], [14.549, 8.79, 14.831], [9.83, -0.032, 17.056], [7.178, -0.039, 17.074], [4.535, -0.037, 17.069], [10.761, 2.524, 17.02], [8.094, 2.518, 17.038], [11.706, 5.043, 16.978], [9.029, 5.053, 16.989], [12.661, 7.561, 17.013], [9.991, 7.57, 16.988], [13.6, 10.109, 17.05], [10.936, 10.1, 17.032], [8.98, 1.232, 19.308], [6.317, 1.232, 19.308], [8.048, -1.305, 19.308], [9.912, 3.77, 19.308], [7.249, 3.77, 19.308], [10.844, 6.307, 19.308], [8.181, 6.307, 19.308], [11.777, 8.844, 19.308], [13.508, 6.307, 19.308], [12.709, 11.382, 19.308], [14.44, 8.844, 19.308], [9.846, -0.036, 21.53], [7.182, -0.036, 21.53], [4.519, -0.036, 21.53], [10.778, 2.501, 21.53], [8.114, 2.501, 21.53], [11.71, 5.038, 21.53], [9.047, 5.038, 21.53], [12.642, 7.576, 21.53], [9.979, 7.576, 21.53], [13.574, 10.113, 21.53], [10.911, 10.113, 21.53]]}, "structure_relaxed_by_DFT": {"cell_angstrom": [[4.395, -2.537, 0.0], [7.325, 12.686, 0.0], [0.0, 0.0, 27.03]], "elements": ["Ta", "Ta", "Ta", "Ta", "Ta", "Ta", "Ta", "Ta", "Ta", "Ta", "N", "N", "N", "N", "N", "N", "N", "N", "N", "N", "Ta", "Ta", "Ta", "Ta", "Ta", "Ta", "Ta", "Ta", "Ta", "Ta", "N", "N", "N", "N", "N", "N", "N", "N", "N", "N", "Ta", "Ta", "Ta", "Ta", "Ta", "Ta", "Ta", "Ta", "Ta", "Ta", "N", "N", "N", "N", "N", "N", "N", "N", "N", "N", "Mo", "Mo", "Mo", "Mo", "Mo", "Mo", "Mo", "Mo", "Mo", "Mo", "Mo", "Mo", "Mo", "Mo", "Mo", "Mo", "Mo", "Mo", "Mo", "Mo", "Mo", "Mo", "Mo", "Mo", "Mo", "Mo", "Mo", "Mo", "Mo", "Mo", "Mo", "Mo", "Mo", "Mo", "Mo", "Mo", "Mo", "Mo", "Mo", "Mo", "Mo", "Mo", "Mo", "Mo"], "positions_angstrom": [[5.801, 10.169, 12.37], [8.674, 10.184, 12.374], [4.479, 7.608, 12.376], [7.34, 7.619, 12.37], [3.062, 5.049, 12.389], [5.991, 5.059, 12.386], [1.45, 2.534, 12.371], [4.469, 2.512, 12.38], [-0.126, 0.035, 12.375], [2.842, 0.018, 12.369], [7.364, 5.916, 10.915], [5.87, 8.465, 10.905], [5.917, 3.359, 10.944], [4.452, 5.903, 10.932], [4.379, 0.836, 10.922], [2.958, 3.363, 10.94], [10.198, 11.01, 10.909], [1.418, 0.849, 10.915], [8.768, 8.474, 10.902], [7.279, 11.016, 10.905], [5.849, 10.155, 9.483], [8.771, 10.158, 9.485], [4.406, 7.605, 9.488], [7.325, 7.612, 9.484], [2.948, 5.063, 9.496], [5.878, 5.063, 9.494], [1.462, 2.538, 9.492], [4.404, 2.531, 9.495], [-0.02, 0.008, 9.487], [2.916, 0.006, 9.488], [7.325, 5.92, 8.089], [5.86, 8.458, 8.089], [5.86, 3.383, 8.089], [4.395, 5.92, 8.089], [4.395, 0.846, 8.089], [2.93, 3.383, 8.089], [2.93, -1.692, 8.089], [1.465, 0.846, 8.089], [8.79, 8.458, 8.089], [7.325, 10.995, 8.089], [5.86, 10.149, 6.539], [8.79, 10.149, 6.539], [4.395, 7.612, 6.539], [7.325, 7.612, 6.539], [2.93, 5.074, 6.539], [5.86, 5.074, 6.539], [1.465, 2.537, 6.539], [4.395, 2.537, 6.539], [0.0, -0.0, 6.539], [2.93, -0.0, 6.539], [7.326, 5.921, 5.5], [5.861, 8.458, 5.5], [5.861, 3.384, 5.5], [4.396, 5.921, 5.5], [4.396, 0.846, 5.5], [2.931, 3.384, 5.5], [2.931, -1.691, 5.5], [1.466, 0.846, 5.5], [8.79, 8.458, 5.5], [7.326, 10.995, 5.5], [8.906, 1.299, 14.81], [6.29, 1.266, 14.795], [8.062, -1.304, 14.775], [9.835, 3.823, 14.732], [7.149, 3.838, 14.769], [10.886, 6.32, 14.723], [8.16, 6.343, 14.72], [11.882, 8.814, 14.787], [13.597, 6.297, 14.742], [12.756, 11.356, 14.808], [14.524, 8.805, 14.823], [9.835, -0.014, 17.035], [7.18, -0.023, 17.055], [4.529, -0.027, 17.054], [10.77, 2.534, 17.005], [8.103, 2.533, 17.018], [11.711, 5.05, 16.985], [9.041, 5.061, 16.99], [12.658, 7.563, 17.013], [9.988, 7.574, 16.994], [13.594, 10.112, 17.04], [10.932, 10.1, 17.028], [8.982, 1.24, 19.273], [6.319, 1.24, 19.273], [8.05, -1.298, 19.273], [9.915, 3.777, 19.273], [7.251, 3.777, 19.273], [10.847, 6.314, 19.273], [8.183, 6.314, 19.273], [11.779, 8.852, 19.273], [13.51, 6.314, 19.273], [12.711, 11.389, 19.273], [14.442, 8.852, 19.273], [9.848, -0.029, 21.496], [7.184, -0.029, 21.496], [4.521, -0.029, 21.496], [10.78, 2.508, 21.496], [8.117, 2.508, 21.496], [11.712, 5.046, 21.496], [9.049, 5.046, 21.496], [12.645, 7.583, 21.496], [9.981, 7.583, 21.496], [13.577, 10.12, 21.496], [10.913, 10.12, 21.496]]}, "run_times": ["search of a film's placings with PET-MAD (104 atoms): 37 s on 16 vCPUs (AMD EPYC).", "r²SCAN+rVV10 relaxation of a slab, 5 runs (44 to 104 atoms): 39 to 592 s each on 16 vCPUs (AMD EPYC, Intel Xeon)."]}